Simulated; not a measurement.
{"formula": "La2O2Te", "space_group": "I4/mmm", "property": "point defect", "of": {"defect": "N on Te's site"}, "method": {"name": "r²SCAN supercell at one k-point, searched from several starting structures in PBEsol, relaxed in VASP, given its energies by single points in our DFT code, corrected for its size, and set against HSE06's band edges", "program": "VASP 6.6.1 for the supercells' structures, with our DFT code for their energies, our DFT code for the band edges and the permittivity, and pydefect 0.10.1 for the correction", "known_error": "Twenty-four acceptors' levels were 0.26 eV from measured ones on average, and mostly too deep; formation energies were 0.5 eV off for Schottky and Frenkel pairs, nearly all in halides, and a like calculation of neutral oxygen vacancies was 0.8 eV off. All those tests but the oxygen vacancies' had VASP's energies for the supercells, and not our DFT code's. The cells weren't relaxed again in our DFT code, which would usually change the energies only slightly. A capture's relaxation and emission peak are more sensitive to that."}, "notes": ["Charges from +1 to −1 were calculated, in a supercell of 60 atoms whose images lie 11.7 Å apart. There, at one mean-value k-point, away from Γ, VASP relaxed nine defect structures with PBEsol, and then, with r²SCAN, the best at each charge that the defect held. A relaxation stops, often at its first step in the second functional, once it is predicted to gain under 4 meV more in the first or 8 meV in the second, and that gain is counted. One that runs out of steps may have up to 50 meV left. The size correction (after Kumagai and Oba) uses a static permittivity of 16 to 24 by axis.", "N₂ and O₂ are taken as no richer than at 1000 K and 1 bar, and all else is at 0 K.", "The remaining notes are on the crystal's structure and ground state.", "The gap in r²SCAN is typically 20 to 30% too narrow, by our tests.", "With spin–orbit coupling a gap in r²SCAN is usually too narrow, so it needn't be nearer the real one than the gap without."], "caution": "Some of these results are doubtful; see the notes after them.", "values": {"host_band_gap_eV": 2.78, "stable_charges": [1, -1], "transition_levels": [{"charges": "+1/-1", "above_valence_band_eV": null, "below_conduction_band_eV": null}], "formation_energy_with_fermi_level_at_valence_band_top_eV": {"+1": null, "0": 2.75, "-1": 4.31}, "formation_energy_with_fermi_level_in_mid_gap_eV": null, "growth_for_these_energies": {"favours_the_defect": "most", "chemical_potentials_from_elements_at_0_K_eV": {"N": -1.03, "Te": -2.88}, "in_equilibrium_with": ["N₂ gas at 1000 K and 1 bar", "solid La₂O₃ from the Materials Project", "solid LaN from our own calculations"]}, "capture_of_a_carrier": {"charge_before": -1, "captures": "hole", "zero_phonon_line_eV": 1.56, "relaxation_energy_eV": 0.81, "mean_phonon_energy_meV": 26, "huang_rhys_factor": 31.5, "classical_barrier_to_nonradiative_capture_eV": 0.17, "emission_peak_if_radiative_eV": 0.74, "emission_width_at_300_K_eV": 0.5}}, "structure": {"cell": {"a": 4.131, "c": 13.159}, "sites": [["La", "4e", 0, 0, 0.3409], ["O", "4d", 0, 0.5, 0.25], ["Te", "2a", 0, 0, 0]], "relaxed_in": "r²SCAN", "starting_structure": "a measured one from the Crystallography Open Database"}, "ground_state": {"method": "r²SCAN", "program": "our DFT code", "energy_above_hull_meV_per_atom": 0, "magnetic_order": "none"}, "notes_on_the_results": {"notes": ["Aligned by the mean electrostatic potential, HSE06's valence-band top lies 0.24 eV below r²SCAN's, and its conduction-band bottom 0.06 eV above r²SCAN's, whose gap is 2.47 eV with the supercell's settings. These values leave out spin–orbit coupling, which narrows the ground state's gap by 0.19 eV. Unless it is said below, a deep level stays put while those edges move, so its depth changes by that edge's shift.", "The formation energies and levels are from single points in our DFT code with r²SCAN, at the same k-point, on the structures that VASP relaxed: the perfect cell's and the defect's at charges of +1, 0 and −1. The elements' energies are our DFT code's too, as the chemical potentials are. The structures, the spins, the orbitals that decide which states count and the relaxation that follows a capture are VASP's. So are r²SCAN's own gap and band edges above.", "At a charge of −1, it has 2 La at 2.28 Å, 2 Te at 3.51 Å and 4 O at 3.61 Å, where Te had 8 La at 3.59 Å, 8 O at 3.88 Å and 4 Te at 4.13 Å (of which 6 La are now 3.80 to 4.81 Å away, 4 O are now 4.53 Å away and 2 Te are now 4.94 Å away), and lies 1.4 Å off the site. At a charge of +1, it has 1 Te at 2.12 Å, 4 La at 2.79 to 2.87 Å and 2 O at 3.29 Å, where Te had 8 La at 3.59 Å, 8 O at 3.88 Å and 4 Te at 4.13 Å (of which 4 La are now 5.13 to 5.19 Å away, 6 O are now 4.31 to 5.27 Å away and 3 Te are now 4.40 to 5.92 Å away), and lies 2.1 Å off the site.", "At a charge of −1 the defect can capture a hole from the valence-band top, which frees 1.56 eV. The atoms then move, by 5.9 amu^½ Å in mass-weighted distance, and give 0.81 eV to phonons, so the emission peaks at 0.74 eV. Of that relaxation, 0.19 eV is the correction for the cell's size, mostly for the ions' polarisation beyond it. The motion and its forces are only those within the cell. By the forces that set off that motion, the phonons' mean energy is 26 meV, and so the Huang–Rhys factor is 32. That makes the band 0.34 eV wide at half its height in the cold, and 0.50 eV at 300 K. The two states' parabolas cross 0.17 eV up, which is the classical barrier to capture without light. Any error in HSE06's gap passes into these energies. This capture is at the level (0/−1), 1.56 eV above the valence-band top and 1.22 eV below the conduction-band bottom. That isn't among the levels above, since the state at a charge of 0 didn't come out stable. In that state, with one unpaired electron and 71% of the atoms' spin on one N, it has 4 La at 2.54 to 3.16 Å, 2 Te at 2.77 to 3.99 Å and 4 O at 3.37 to 3.97 Å, where Te had 8 La at 3.59 Å, 8 O at 3.88 Å and 4 Te at 4.13 Å (of which 4 La are now 4.56 to 4.89 Å away, 4 O are now 4.32 to 4.88 Å away and 2 Te are now 4.56 to 5.39 Å away), and lies 1.6 Å off the site. Stiff modes rule the phonons' mean energy, so the Huang–Rhys factor is a lower bound. In our tests in GaN, this method's emission peaks were 0.15 to 0.9 eV too low.", "Much of the conduction-band bottom lies on La, whose 4f levels r²SCAN misplaces, so the defect's levels are less sure than usual.", "At a charge of +1 it has moved so far that it is really an interstitial beside a vacancy. Only the nearest neighbours are listed, so longer bonds may be left out. HSE06 often makes so wide a gap too narrow, by a few tenths of an eV or, in the widest, by over 2 eV, so levels may lie further from one edge or both than is given, and one just inside the true gap may be missed. The edges' error also passes into the formation energies of charged states, and of those with a shallow or localised carrier.", "With two or more holes, this defect may have a lower structure than the search found, since the atoms around it can then bond or move in more ways than were tried. So the values that this is likeliest to change aren't given, and the others are for the structures that were found."]}, "run_times": {"this_property": ["Our DFT code, r²SCAN single point, 5 runs: from 5 s (5 atoms, 100 k-points) to 2.0 min (60 atoms, 1 k-point, spin-polarised) on 4 vCPUs, summing to 5.2 min.", "Our DFT code, HSE06 single point with band energies (5 atoms, 147 k-points, bands at 4 k-points): 54 s on 16 vCPUs (AMD EPYC).", "Our DFT code, r²SCAN single point with band energies (5 atoms, 147 k-points, bands at 4 k-points): 6 s on 4 vCPUs (AMD EPYC).", "Our DFT code, r²SCAN DFPT Γ-point phonons, permittivity and Born charges with their ground state (5 atoms, 147 k-points, further k-points of its own for the field's response): 46 s on 4 vCPUs (AMD EPYC).", "pydefect, finite-size charge corrections, 9 runs: 2 s each on 4 vCPUs, summing to 18 s.", "Its runs, timed or not, include those on the perfect crystal, and any on an element, but not those behind its hull of competing phases."]}}